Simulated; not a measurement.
{"formula": "CaMgCu", "space_group": "P-62m", "property": "Bader charges", "method": {"name": "r²SCAN, with Bader's analysis of the density", "program": "our DFT code", "known_error": "In our tests on over 100 crystals, our DFT code's and VASP's mean charges of an element differed by 0.01 e in the median, and by about 0.3 e at most, in perchlorates, where our DFT code's match a calculation with all the electrons."}, "notes": ["Sites are numbered by element in the order of the structure's list, and are given only where an element's atoms differ by 0.05 e or more.", "A Bader charge is not an oxidation state: in a salt it's usually smaller, and in an alloy it also counts how the atoms share the space.", "Our own script averages the atoms' charges, and gives any maximum of the density on a bond between two like atoms of a non-metal or metalloid to those atoms.", "Electrons between the atoms, as in an electride, count as an atom's unless the density has a maximum there."], "structure": {"cell": {"a": 7.489, "c": 4.198}, "sites": [["Ca", "3f", 0.4116, 0, 0], ["Mg", "3g", 0.758, 0, 0.5], ["Cu", "1a", 0, 0, 0], ["Cu", "2d", "1/3", "2/3", 0.5]], "relaxed_in": "r²SCAN", "starting_structure": "a calculated one from the Alexandria database"}, "values": {"mean_charges_e": {"Ca": 1.3, "Mg": 1.06, "Cu": -2.36}, "charges_of_unlike_sites_e": {"Cu1": -2.88, "Cu2": -2.11}, "mean_basin_volumes_Å3": {"Ca": 15.5, "Mg": 12.2, "Cu": 40.3}}, "ground_state": {"method": "r²SCAN", "program": "our DFT code", "energy_above_hull_meV_per_atom": 28, "magnetic_order": "none"}, "notes_on_the_results": {"notes": ["The remaining notes are on the crystal's structure and ground state.", "Another structure of this formula, one from Alexandria in space group Pnma, lies 10 meV per atom below the crystal."]}, "run_times": {"this_property": ["Our DFT code, r²SCAN single point with Bader charges (9 atoms, 588 k-points): 35 s on 4 vCPUs (AMD EPYC)."]}}